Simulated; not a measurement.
{"material": "amorphous SiO₂/largely crystalline HfO₂ with an oxide layer of 50% B and 50% Sc, at 10.9×10¹⁴ cations/cm²", "family": "thinner and thicker dipole layers between amorphous silica and largely crystalline hafnia", "design": {"dopant": "Sc", "codopant": "B", "share": 50, "cations": 12}, "added_cations_1e14_per_cm2": {"B": 5.44, "Sc": 5.44}, "method": "Learned potentials made this structure. NEP89 quenched the two films, and PET-MAD relaxed them, and then, with every mass set to 25 u, melted the middle of the stack at 5000 K, held it at 3200 K for 4.5 ps, cooled it to 1400 K in 9 ps and then to 100 K, and relaxed it. r²SCAN at 500 eV (PAW, Γ point, dipole correction) then relaxed it for up to 12 steps, towards 0.12 eV/Å. Atoms tagged 0 stayed where the potentials put them, and those tagged 2 moved as one body. The undoped stacks' and crystalline oxides' values were calculated beforehand in the DFT code, with the same PAW files. A threshold shift is the vacuum step of a blank, which is the same stack with a layer of HfO₂, less this stack's. The blank's layer has as many cations as this one. What HSE06 adds to the blank is taken from a blank with eight. No cell was tested for whether bonds still join the silica to the hafnia.", "check_against_measurements": "At this dose the method failed its check. With La, Al and Y, mean shifts from the blank were 0.37 V off, where predicting no shift gives 0.29, though the three came out in the measured order. From the stack with no layer, which wasn't the check's zero, they were 0.20 V off. The measured values were interpolated or scaled from other doses, and the other elements and quantities are unchecked at this one. No measured shift was compared for B. Measured with Sc alone, in other stacks: −0.05 V for a whole film of its oxide, with fixed charge taken out (Adachi et al., ECS Transactions 11(4), 157, 2007).", "limits": "There is no silicon channel, gate metal or fixed charge, and the layer was put at the interface by hand. The potentials have no explicit long-range electrostatics. PET-MAD's energies favour large dipoles more than r²SCAN's do, so it probably exaggerates differences between layers. The slab's free faces can set its gap. The melt's height is fixed by an assumed volume for each oxide, which the added thickness mostly repeats.", "note": "This is one small glass. Its step scatters from glass to glass by 0.6 to 1.2 V, depending on the layer, so only the mean of many is a prediction. A state's shares are as the DFT code divides it among the atoms, and another division would give other shares.", "zero_of_the_shifts": "The blank only adds HfO₂ to HfO₂, which should shift nothing, yet its vacuum step lies 0.41 ± 0.05 V from that of the stack with no layer, for an unknown cause. So the zero of these shifts is unsure by about that much, and those from the blank were mostly more negative than the measured ones. This layer's mean shift is negative from the blank and positive from the stack with no layer, so the calculation doesn't show which way it moves a threshold.", "threshold_shift_of_all_cells_V": {"mean": -0.246, "standard_error": 0.081, "cells": 127, "mean_from_the_stack_with_no_layer": 0.161}, "r2SCAN": {"vacuum_step_hafnia_less_silica_eV": -1.163, "slab_gap_eV": 4.273, "highest_filled_state_shares": {"O": 0.94, "Si": 0.0, "Hf": 0.02, "Sc": 0.01, "B": 0.02}, "lowest_empty_state_shares": {"O": 0.25, "Si": 0.0, "Hf": 0.06, "Sc": 0.68, "B": 0.01}, "threshold_shift_V": 0.066, "largest_force_left_eV_per_angstrom": 0.079, "dopants": {"B": {"effective_coordination_number": 2.95, "oxygen_bond_angstrom": 1.367, "share_of_its_oxygens_on_Si": 0.35, "share_of_its_oxygens_on_Hf": 0.29}, "Sc": {"effective_coordination_number": 4.62, "oxygen_bond_angstrom": 2.057, "share_of_its_oxygens_on_Si": 0.3, "share_of_its_oxygens_on_Hf": 0.45}}, "Si_O_Si_bridges": 41, "oxygens_on_one_Si": 14, "O_O_bonds": 0}, "structure_from_the_learned_potentials": {"cell_angstrom": [10.5, 10.5, 30.0], "elements": "O O Si O Si Si Si O O O O Si O O O O O O O Si O Si O Si O Si Si O O Si O Si O O O O O Si O O Si O Si Si O O Si O O O O Si Si O O O Si O Si O O O O O O O O Si O Si Si O O O O O Hf O O Hf Hf Hf O O Hf O O O O O Hf O O Hf Hf Hf Hf O O O O O Hf O Hf O O O Hf O O O O O O O Hf Hf Hf Hf Hf O Hf Hf O O O O O O Hf O O Hf O O O Hf O O Hf O O O Sc O B O Sc O B Sc O O O Sc O O Sc Sc B B O O O O O O B O O B O O", "tags": "101011100100100101101010100100100100001110111010000001001110011101100010112121111111211222211212121111211221211222221111112121111111211112211111111111111111111111111111111111", "positions_angstrom": [[3.531, 1.191, 9.934], [4.858, 1.587, 7.631], [5.019, 6.9, 9.529], [4.294, 5.002, 6.709], [8.121, 1.796, 13.484], [2.05, 1.819, 13.117], [0.326, 6.939, 11.523], [9.667, 4.363, 6.113], [8.791, 8.791, 8.257], [8.216, 10.446, 16.972], [9.619, 6.216, 7.777], [8.195, 3.984, 6.734], [4.405, 5.84, 10.561], [8.882, 0.385, 5.162], [7.023, 5.058, 6.378], [1.297, 3.213, 12.728], [2.601, 3.229, 5.898], [5.074, 0.57, 15.511], [7.574, 2.064, 10.324], [2.325, 1.642, 5.998], [10.193, 7.319, 10.072], [7.65, 1.052, 6.008], [0.872, 8.244, 12.266], [9.894, 7.629, 8.513], [3.337, 3.787, 11.385], [5.708, 5.776, 6.966], [1.197, 8.036, 6.237], [5.821, 8.729, 13.306], [0.794, 8.129, 7.835], [0.125, 5.529, 6.683], [5.76, 7.96, 10.523], [8.999, 10.402, 8.262], [2.305, 1.253, 7.601], [0.043, 1.3, 16.831], [0.942, 1.291, 5.256], [7.701, 0.554, 7.56], [5.988, 5.991, 8.554], [3.509, 1.893, 8.508], [6.989, 10.123, 11.174], [5.719, 3.65, 9.719], [4.799, 4.312, 10.924], [0.524, 9.231, 5.385], [6.542, 8.679, 11.757], [2.141, 4.519, 12.247], [2.97, 4.349, 15.904], [8.339, 3.732, 8.331], [9.377, 0.446, 16.022], [3.242, 3.494, 8.518], [4.696, 9.592, 7.074], [5.389, 7.23, 6.304], [7.774, 2.646, 5.955], [4.857, 0.524, 6.373], [4.173, 8.086, 6.982], [7.882, 4.597, 10.835], [3.883, 7.493, 8.476], [3.593, 0.827, 5.389], [7.381, 3.534, 9.693], [1.358, 5.662, 11.413], [7.311, 4.47, 12.373], [1.544, 5.079, 7.343], [6.196, 0.616, 5.474], [8.968, 0.967, 12.326], [4.166, 10.363, 11.791], [7.385, 5.946, 13.094], [0.556, 6.672, 5.616], [9.25, 0.252, 9.81], [4.978, 10.245, 18.358], [10.387, 0.167, 5.742], [2.803, 8.039, 6.121], [2.924, 4.26, 7.113], [8.174, 0.702, 10.924], [10.269, 0.291, 7.352], [4.752, 2.963, 17.89], [8.632, 1.021, 22.007], [6.229, 4.566, 23.014], [3.296, 8.068, 20.188], [1.954, 6.313, 23.991], [5.168, 6.305, 21.6], [8.764, 1.417, 14.882], [1.714, 6.357, 20.312], [6.892, 6.581, 18.285], [5.004, 0.315, 13.603], [6.787, 5.935, 16.066], [8.638, 7.98, 22.027], [9.64, 1.064, 23.769], [7.824, 9.689, 20.376], [2.746, 2.826, 22.126], [6.228, 1.066, 23.021], [8.426, 2.814, 24.116], [3.284, 8.065, 23.952], [7.117, 6.319, 22.396], [2.434, 9.299, 14.761], [3.255, 4.615, 20.212], [1.955, 9.81, 23.994], [4.244, 8.074, 22.087], [7.118, 2.815, 22.396], [1.585, 2.911, 20.256], [8.424, 6.308, 24.111], [7.681, 6.195, 20.262], [8.228, 4.094, 15.917], [0.748, 1.132, 20.727], [10.307, 6.419, 19.284], [9.641, 4.565, 23.756], [1.949, 3.414, 18.358], [5.603, 7.414, 15.201], [3.28, 1.062, 23.942], [0.203, 2.806, 23.053], [8.392, 7.986, 18.266], [7.118, 9.816, 22.399], [8.656, 4.738, 22.065], [2.733, 6.314, 22.14], [8.423, 9.81, 24.122], [0.202, 6.312, 23.055], [0.202, 9.81, 23.064], [6.227, 8.066, 23.023], [0.915, 4.559, 24.829], [4.201, 4.569, 22.07], [4.16, 1.033, 22.142], [7.003, 9.671, 18.349], [9.165, 4.578, 20.068], [4.17, 8.235, 18.326], [7.09, 1.154, 19.062], [9.64, 8.065, 23.765], [9.321, 8.175, 20.076], [3.282, 4.566, 23.941], [0.802, 8.152, 20.797], [10.151, 9.92, 19.383], [2.706, 9.862, 22.096], [10.063, 2.845, 19.336], [7.902, 2.986, 20.563], [5.115, 1.584, 19.184], [5.186, 9.857, 21.552], [0.914, 1.064, 24.838], [9.069, 1.189, 20.016], [5.728, 4.154, 12.256], [4.895, 6.188, 18.101], [2.27, 6.388, 18.338], [1.954, 2.811, 23.989], [0.913, 8.059, 24.836], [5.94, 8.094, 19.351], [1.677, 9.899, 20.125], [10.336, 4.726, 16.793], [0.658, 4.627, 20.832], [5.226, 2.694, 21.267], [1.668, 0.008, 16.436], [6.598, 1.332, 13.276], [6.903, 4.536, 15.78], [1.119, 1.071, 14.184], [1.212, 3.004, 16.621], [2.598, 5.168, 13.647], [8.965, 4.561, 16.939], [3.598, 4.679, 18.127], [3.32, 1.146, 20.152], [1.536, 7.367, 15.822], [7.989, 7.983, 12.06], [0.588, 6.544, 17.33], [8.329, 4.928, 18.118], [3.595, 1.914, 13.703], [4.432, 2.401, 15.802], [0.766, 9.665, 13.605], [2.584, 8.162, 15.538], [3.313, 5.152, 14.809], [9.616, 6.316, 12.459], [5.926, 3.722, 15.446], [6.204, 8.265, 16.887], [8.169, 3.383, 13.18], [3.828, 8.078, 16.166], [4.385, 5.986, 14.806], [8.358, 6.772, 12.543], [2.644, 1.652, 16.466], [2.256, 9.522, 18.178], [3.263, 0.597, 11.137], [2.043, 0.853, 11.784], [10.266, 9.709, 15.398]]}, "structure_after_r2SCAN": {"cell_angstrom": [10.5, 10.5, 30.0], "elements": "O O Si O Si Si Si O O O O Si O O O O O O O Si O Si O Si O Si Si O O Si O Si O O O O O Si O O Si O Si Si O O Si O O O O Si Si O O O Si O Si O O O O O O O O Si O Si Si O O O O O Hf O O Hf Hf Hf O O Hf O O O O O Hf O O Hf Hf Hf Hf O O O O O Hf O Hf O O O Hf O O O O O O O Hf Hf Hf Hf Hf O Hf Hf O O O O O O Hf O O Hf O O O Hf O O Hf O O O Sc O B O Sc O B Sc O O O Sc O O Sc Sc B B O O O O O O B O O B O O", "tags": "101011100100100101101010100100100100001110111010000001001110011101100010112121111111211222211212121111211221211222221111112121111111211112211111111111111111111111111111111111", "positions_angstrom": [[3.509, 1.199, 9.93], [4.858, 1.587, 7.631], [5.047, 6.939, 9.514], [4.294, 5.002, 6.709], [8.218, 1.93, 13.384], [2.127, 1.944, 12.992], [0.349, 6.998, 11.481], [9.667, 4.363, 6.113], [8.791, 8.791, 8.257], [8.442, 10.718, 16.832], [9.619, 6.216, 7.777], [8.195, 3.984, 6.734], [4.468, 5.907, 10.586], [8.882, 0.385, 5.162], [7.023, 5.058, 6.378], [1.325, 3.289, 12.558], [2.601, 3.229, 5.898], [5.11, 0.783, 15.348], [7.63, 2.153, 10.34], [2.325, 1.642, 5.998], [10.149, 7.369, 10.069], [7.65, 1.052, 6.008], [0.943, 8.302, 12.178], [9.894, 7.629, 8.513], [3.342, 3.836, 11.239], [5.708, 5.776, 6.966], [1.197, 8.036, 6.237], [5.913, 8.847, 13.204], [0.794, 8.129, 7.835], [0.125, 5.529, 6.683], [5.822, 8.031, 10.437], [8.999, 10.402, 8.262], [2.305, 1.253, 7.601], [0.264, 1.501, 16.649], [0.942, 1.291, 5.256], [7.701, 0.554, 7.56], [5.988, 5.991, 8.554], [3.509, 1.893, 8.508], [7.021, 10.214, 11.092], [5.72, 3.66, 9.672], [4.823, 4.351, 10.87], [0.524, 9.231, 5.385], [6.603, 8.762, 11.661], [2.16, 4.6, 12.083], [3.121, 4.592, 15.686], [8.339, 3.732, 8.331], [9.594, 0.657, 15.85], [3.242, 3.494, 8.518], [4.696, 9.592, 7.074], [5.389, 7.23, 6.304], [7.774, 2.646, 5.955], [4.857, 0.524, 6.373], [4.173, 8.086, 6.982], [7.835, 4.728, 10.753], [3.883, 7.493, 8.476], [3.593, 0.827, 5.389], [7.382, 3.591, 9.674], [1.346, 5.72, 11.258], [7.306, 4.566, 12.303], [1.544, 5.079, 7.343], [6.196, 0.616, 5.474], [9.055, 1.024, 12.271], [4.166, 10.309, 11.73], [7.384, 6.057, 12.99], [0.556, 6.672, 5.616], [9.29, 0.296, 9.785], [5.16, 10.556, 18.113], [10.387, 0.167, 5.742], [2.803, 8.039, 6.121], [2.924, 4.26, 7.113], [8.227, 0.776, 10.891], [10.269, 0.291, 7.352], [4.966, 3.272, 17.582], [8.877, 1.339, 21.692], [6.477, 4.892, 22.707], [3.508, 8.376, 19.891], [2.202, 6.639, 23.684], [5.412, 6.629, 21.303], [8.927, 1.656, 14.768], [1.941, 6.671, 20.022], [7.077, 6.873, 18.051], [5.075, 0.429, 13.481], [6.921, 6.136, 15.854], [8.888, 8.297, 21.721], [9.887, 1.39, 23.462], [8.048, 9.986, 20.086], [2.996, 3.151, 21.83], [6.476, 1.392, 22.714], [8.673, 3.14, 23.808], [3.532, 8.39, 23.645], [7.365, 6.645, 22.089], [2.601, 9.509, 14.465], [3.494, 4.946, 19.917], [2.202, 10.136, 23.687], [4.492, 8.398, 21.776], [7.366, 3.141, 22.089], [1.819, 3.215, 19.999], [8.671, 6.634, 23.804], [7.894, 6.495, 19.989], [8.381, 4.315, 15.692], [0.953, 1.447, 20.435], [10.517, 6.723, 19.003], [9.889, 4.89, 23.449], [2.176, 3.706, 18.113], [5.726, 7.574, 15.009], [3.528, 1.388, 23.635], [0.451, 3.132, 22.746], [8.57, 8.262, 17.993], [7.366, 10.142, 22.092], [8.901, 5.05, 21.764], [2.981, 6.636, 21.837], [8.671, 10.136, 23.815], [0.45, 6.638, 22.748], [0.45, 10.136, 22.757], [6.475, 8.392, 22.716], [1.162, 4.885, 24.522], [4.447, 4.902, 21.769], [4.404, 1.351, 21.846], [7.159, 9.959, 18.129], [9.411, 4.892, 19.776], [4.358, 8.562, 18.028], [7.265, 1.456, 18.828], [9.888, 8.39, 23.458], [9.553, 8.489, 19.77], [3.53, 4.892, 23.634], [1.027, 8.46, 20.505], [10.384, 10.223, 19.1], [2.945, 10.185, 21.792], [10.289, 3.168, 19.015], [8.148, 3.304, 20.261], [5.318, 1.916, 18.905], [5.43, 10.184, 21.25], [1.162, 1.39, 24.531], [9.296, 1.51, 19.688], [5.738, 4.187, 12.206], [5.071, 6.505, 17.807], [2.436, 6.664, 18.032], [2.201, 3.137, 23.682], [1.161, 8.385, 24.529], [6.122, 8.38, 19.101], [1.898, 10.21, 19.833], [10.505, 4.99, 16.511], [0.89, 4.94, 20.549], [5.468, 3.015, 20.949], [1.91, 0.294, 16.126], [6.706, 1.425, 13.195], [7.065, 4.755, 15.535], [1.258, 1.256, 14.135], [1.349, 3.262, 16.437], [2.645, 5.289, 13.443], [9.137, 4.823, 16.68], [3.793, 4.99, 17.836], [3.527, 1.469, 19.869], [1.7, 7.562, 15.496], [8.051, 8.067, 11.96], [0.748, 6.815, 17.044], [8.528, 5.229, 17.851], [3.698, 2.052, 13.45], [4.583, 2.681, 15.559], [0.885, 9.852, 13.375], [2.736, 8.371, 15.245], [3.41, 5.365, 14.569], [9.655, 6.396, 12.45], [6.106, 3.955, 15.115], [6.353, 8.548, 16.63], [8.254, 3.5, 13.022], [3.965, 8.3, 15.9], [4.464, 6.209, 14.497], [8.394, 6.856, 12.465], [2.815, 1.968, 16.239], [2.471, 9.807, 17.889], [3.259, 0.55, 11.104], [2.034, 0.809, 11.776], [10.411, 9.898, 15.185]]}, "run_times": ["melt and quench of 2 cells with the learned potential PET-MAD, 64 runs (174 atoms): 3,039 to 5,379 s each on 4 vCPUs (AMD EPYC).", "r²SCAN relaxation, 127 runs (174 atoms): 98 to 826 s each on 16 vCPUs (AMD EPYC, Intel Xeon).", "HSE06 single point, 4 runs (174 atoms): 584 to 919 s each on 16 vCPUs (AMD EPYC, Intel Xeon)."]}